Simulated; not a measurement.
{"formula": "RbPaOSe2", "space_group": "P2_1/m", "property": "electric field gradients and quadrupole couplings", "method": {"name": "r²SCAN+rVV10", "program": "dft", "known_error": "In our tests on 74 crystals, 83 quadrupole couplings of various elements lay typically 10% from the measured ones, and within 25% four times in five, though small ones can be far off."}, "notes": ["The gradients are for atoms at rest. Vzz is the tensor's principal value of largest size. A coupling is the size of eQVzz/h, for the isotope's tabulated quadrupole moment Q (Stone, IAEA, INDC(NDS)-0833, 2021). A site's number counts its element's sites in the structure's order. The gradients are calculated with harder PAW data than usual, which can change the gradients at elements other than Pa by about a tenth.", "Spin–orbit coupling is left out, which can move the gradients at and beside Pa. In our tests it moved some heavy elements' by next to nothing, and Bi's in Bi₂Se₃ by over half.", "The remaining notes are on the crystal's structure and ground state.", "Few compounds of Pa have been made, so a missing competing phase is likelier than usual.", "The gap in r²SCAN+rVV10 is typically 20 to 30% too narrow, by our tests.", "With spin–orbit coupling a gap in r²SCAN+rVV10 is usually too narrow, so it needn't be nearer the real one than the gap without."], "caution": "Some of these results are doubtful; see the notes after them.", "structure": {"cell": {"a": 7.732, "b": 4.278, "c": 9.234, "beta": 106.03}, "sites": [["Rb", "2e", 0.1886, 0.25, 0.3103], ["Pa", "2e", 0.305, 0.25, 0.8202], ["O", "2e", 0.0554, 0.25, 0.7638], ["Se", "2e", 0.663, 0.25, 0.3692], ["Se", "2e", 0.6897, 0.25, 0.9616]], "relaxed_in": "r²SCAN+rVV10", "starting_structure": "a calculated one from the Alexandria database"}, "values": {"sites": {"Rb": {"Vzz_1e21_V_per_m2": 3.08, "asymmetry": 0.06, "isotope": "87Rb", "quadrupole_coupling_size_MHz": 9.93, "highest_NQR_line_MHz": 4.97}, "Pa": {"Vzz_1e21_V_per_m2": 10.6, "asymmetry": 0.98}, "O": {"Vzz_1e21_V_per_m2": -2.34, "asymmetry": 0.04, "isotope": "17O", "quadrupole_coupling_size_MHz": 1.45, "highest_NQR_line_MHz": 0.434}, "Se1": {"Vzz_1e21_V_per_m2": -2.35, "asymmetry": 0.67}, "Se2": {"Vzz_1e21_V_per_m2": -1.82, "asymmetry": 0.49}}}, "ground_state": {"method": "r²SCAN+rVV10", "program": "dft", "energy_above_hull_meV_per_atom": 62, "magnetic_order": "none"}, "notes_on_the_results": {"notes": ["Where the asymmetry is near 1, Vzz's sign and axis say little."]}, "run_times": {"this_property": ["r²SCAN+rVV10 single point with electric field gradients (10 atoms, 140 k-points, 800 eV cutoff): 24 s on 16 vCPUs (AMD EPYC)."]}}